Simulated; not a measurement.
{"material": "amorphous Ge₄₆As₁₈Se₃₆", "nominal_atomic_percent": {"As": 18.0, "Ge": 46.0, "Se": 36.0}, "how_its_cells_were_made": "A learned potential (a NEP) cooled 6 melts of about 100 atoms (starting temperature 1200 K) at 0.7 K/ps, under 0.3 GPa, and another, PET-MAD, annealed them. VASP, in r²SCAN+rVV10 without spin, then relaxed each glass's atoms and volume at 0 K. The melts were cooled under a load, which was chosen to bring six trial glasses near their measured densities. So fast a quench leaves more disorder than a real glass has, and the composition may really crystallise or unmix.", "cell": "Number 5 of 6. One cell's values scatter about the glass's.", "atoms_in_the_cell": {"As": 18, "Ge": 46, "Se": 36}, "structure": {"method": "A learned potential's quench, last relaxed in r²SCAN+rVV10 by our DFT code.", "cubic_cell_side_angstrom": 13.806, "positions_angstrom": {"As": [[11.92, 0.22, 8.76], [2.42, 3.78, 7.55], [11.66, 3.84, 10.64], [12.25, 3.74, 6.56], [5.03, 0.98, 3.49], [6.0, 8.78, 9.98], [11.67, 13.63, 6.3], [6.55, 10.9, 8.98], [5.8, 5.94, 7.03], [4.42, 12.46, 5.94], [6.07, 4.9, 9.29], [2.29, 13.67, 6.18], [5.5, 9.82, 4.08], [3.32, 10.52, 4.98], [4.6, 7.62, 3.5], [10.18, 4.88, 7.17], [6.92, 9.39, 6.09], [9.18, 3.74, 3.67]], "Ge": [[6.68, 0.66, 10.29], [4.78, 13.62, 1.31], [7.92, 0.9, 1.06], [12.87, 12.64, 13.4], [3.35, 4.61, 3.8], [3.94, 9.31, 11.48], [1.44, 10.06, 13.01], [6.69, 2.61, 8.58], [10.12, 11.64, 6.44], [3.29, 8.14, 1.35], [13.5, 3.86, 8.9], [10.74, 5.72, 9.44], [7.21, 4.4, 2.32], [12.33, 9.56, 3.98], [7.13, 11.98, 11.08], [10.04, 6.93, 5.72], [11.78, 6.94, 3.96], [9.27, 6.58, 0.6], [13.22, 11.09, 10.17], [3.51, 5.44, 6.11], [9.69, 12.5, 10.12], [11.3, 5.81, 1.77], [11.28, 13.64, 3.12], [7.6, 7.13, 5.47], [6.28, 9.69, 0.37], [1.01, 4.99, 11.12], [9.46, 0.97, 6.12], [10.64, 2.22, 13.4], [0.45, 2.03, 1.23], [3.63, 4.56, 9.51], [10.48, 2.12, 9.43], [4.37, 11.94, 8.38], [3.22, 9.09, 6.96], [6.79, 6.67, 3.18], [9.76, 7.99, 12.44], [2.67, 0.94, 4.03], [8.96, 2.81, 7.67], [5.39, 8.27, 7.69], [10.83, 3.41, 1.83], [3.54, 1.57, 7.38], [1.38, 13.66, 2.26], [11.41, 8.46, 7.21], [1.65, 4.26, 0.35], [12.23, 8.38, 12.89], [4.05, 1.11, 13.05], [5.01, 3.23, 2.57]], "Se": [[13.2, 9.7, 6.3], [8.98, 7.03, 10.36], [2.64, 6.59, 10.16], [6.35, 1.78, 12.41], [1.63, 3.05, 4.31], [10.11, 10.14, 8.34], [0.12, 8.74, 11.23], [8.56, 1.45, 3.94], [12.55, 7.09, 8.8], [8.39, 9.91, 12.76], [13.06, 1.68, 12.96], [8.06, 12.9, 6.63], [5.74, 1.98, 6.49], [1.03, 12.26, 11.78], [4.93, 7.65, 13.28], [9.96, 10.33, 4.46], [1.89, 7.2, 6.4], [9.2, 0.95, 11.06], [12.51, 2.08, 3.04], [5.05, 11.47, 12.34], [8.21, 8.21, 2.03], [6.93, 12.55, 1.41], [12.92, 9.99, 0.67], [13.43, 12.32, 3.11], [7.75, 4.83, 0.04], [13.27, 5.5, 5.26], [4.05, 3.43, 0.37], [2.02, 5.94, 2.22], [2.48, 10.5, 8.79], [10.22, 13.77, 0.7], [3.87, 0.28, 9.45], [0.16, 1.42, 8.97], [2.96, 12.02, 1.51], [11.24, 11.49, 11.74], [2.62, 3.04, 11.02], [12.85, 6.19, 13.75]]}}, "density": {"method": "The volume that VASP's r²SCAN+rVV10 gave after the learned potential's quench.", "known_error": "It was about 4% under the measured density in 32 chalcogenide glasses and films.", "g_per_cm3": 4.75}, "thermal_conductivity": {"method": "Calculated by the harmonic theory of Allen and Feldman, in r²SCAN+rVV10 without spin, by our plane-wave PAW DFT code. That relaxed the cell's atoms again at its volume, to 0.003 eV/Å, and found its force constants by perturbation theory, at 300 eV and Γ. They were interpolated to 4×4×4 wavevectors, with the long-ranged forces of the Born charges. A mode's diffusivity sums its couplings to the others by the heat flux, and we gave that sum's delta function a Gaussian's standard deviation of 0.44 meV, which is four spacings of the lower half of the modes. The modes have Bose–Einstein statistics, and the structure is frozen at every temperature. Anharmonicity, the long free paths of sound waves, any electrons' heat and a film's interfaces are left out.", "known_error": "It usually reads low, and it failed its check on changes. For about 35 chalcogenide glasses and films at room temperature, it gave a median of about 0.75 of the measured value, and 0.6 to 1.15 for eight in ten. Most bulk selenides read about 0.7, as did Ge₂Sb₂Te₅, the best-measured film, while one laboratory's films and two Te-rich glasses mostly read high. It followed the changes among bulk Ge–Ga–Se glasses, but among like tellurides it did worse than assuming none. Other temperatures are unchecked, and many such glasses soften or crystallise below 600 K.", "at_300_k_w_per_m_k": 0.19, "along_x_y_and_z_at_300_k_w_per_m_k": [0.173, 0.221, 0.175], "by_temperature_w_per_m_k": {"100 K": 0.167, "150 K": 0.18, "200 K": 0.185, "250 K": 0.188, "300 K": 0.19, "400 K": 0.191, "500 K": 0.192, "600 K": 0.193}}, "dielectric_response": {"method": "Perturbation theory in r²SCAN+rVV10 by our DFT code, on one shifted k-point, with the ions' part from the harmonic modes at Γ. One soft mode can dominate that part in a cell.", "known_error": "These weren't checked against measurements, and defect levels in a quenched cell's gap can inflate them. In 99 chalcogenide cells the electronic constant was a median 6% above that of a method in VASP, and the static one 9%. In this cell, the program warned that the k-points may be too few for this response.", "electronic_dielectric_constant": 12.9, "static_dielectric_constant": 22.6, "mean_born_charges_e": {"As": -0.6, "Ge": 1.7, "Se": -1.87}}, "run_times": ["r²SCAN+rVV10 relaxation, perturbation theory with a field and Allen–Feldman sums in our DFT code (100 atoms): 1,126 s on 16 vCPUs (AMD EPYC)."]}